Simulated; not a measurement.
{"material": "Hf0.5Zr0.5O2 with Al on 6.25% of the cation sites and compensating vacancies on 1.56% of the O sites, as a (001) film at +2% biaxial strain", "wanted": "its permittivity, stiffness and piezoelectric constants", "series": ["Hf0.5Zr0.5O2 with 2 Al on cation sites and 1 anion vacancy, in a cell of 32 formula units, as a (001) film: the strain changes", "Fluorite oxides with 2 Al on cation sites and 1 anion vacancy, in a cell of 32 formula units, as a (001) film at +2% strain: the host changes", "Hf0.5Zr0.5O2 with 2 X on cation sites and 1 anion vacancy, in a cell of 32 formula units, as a (001) film at +2% strain: the element X changes", "Hf0.5Zr0.5O2 with 2n Al on cation sites and n anion vacancies, in a cell of 32 formula units, as a (001) film at +2% strain: the number n changes"], "method": "Plane-wave PAW DFT in our DFT code, at 0 K, in a neutral periodic cell of 32 formula units, Hf15Zr15Al2O63, with a smooth cutoff centred at 570 eV (510 in HSE06). Structures were searched with the learned potential PET-MAD, and relaxed on the forces of r²SCAN+rVV10. The cations are in one fixed quasi-random arrangement. Vacancies and guest anions are on the lowest sites that a search of each stress-free phase found. The search for the tetragonal phase leans against forms in which Hf and Zr lose their eighth bond, so such a form can lie lower. The film is a bulk cell with no surfaces, whose plane is held at this strain from the same composition's stress-free polar phase (positive is tensile). It can stretch and shear out of that plane. The other phases are clamped to that plane, each in the lowest of the orientations that fit it best. One that wasn't found may last in an orientation that fits less well. Values in r²SCAN, PBEsol and LDA are each relaxed again in that functional, on its own lattice. Gaps are between the last filled and the first empty level on four k-points that include Γ, after a search for lower electronic states, and HSE06's are on the r²SCAN+rVV10 structures. Optical permittivities and Born charges are by perturbation theory, on k-points that our DFT code refines. The ions' harmonic response, the stiffness and the Berry phases are by finite differences on the k-point (¼, ¼, ¼).", "definitions": "Permittivities are relative and at fixed strain, stiffnesses are at fixed field, and piezoelectric constants are the proper ones. All are those of one domain, with no part from moving walls, hopping defects or a change of phase. Axes 1, 2 and 3 are x, y and z, which lie along or near each cell's a, b and c. In the polar phase a is the long axis, and c points along the polarisation as counted from the fluorite structure. The tetragonal phase has a cell like the fluorite's, and its fourfold axis is that of its largest shift, which is usually a. d33f is along the normal of the film, with the plane across it clamped. A mean is a third of the trace. Stiffnesses are the slopes of the stress in the strained state, and C13 is that of σ3. The effective polar frequency is that at which one vibration with all the Born charges' strength would give the ions' part of the permittivity. The shifts are means along axis 3, for a field or a strain along it, and linearity is tested only there. Coordinations are Hoppe's effective ones.", "known_errors": ["Mean errors of r²SCAN+rVV10 against measurements at room temperature, with marks that were set beforehand: monoclinic and polar fluorites' static permittivity, 17% on 4 values (mark 25%); bulk yttria-stabilised zirconia's static permittivity, 21% on 4 values (mark 20%) and 44% on 1 change with doping, which misses; doped tetragonal and cubic films' static permittivity, 41% on 6 values (mark 25%), which misses; yttria-stabilised zirconia's optical permittivity, 9% on 1 value (mark 10%).", "For HfO2 and its alloys alone, the sizes were off by these amounts: static permittivity −31 to +145% (8 values).", "For ZrO2 and its alloys alone, the sizes were off by these amounts: static permittivity −11 to +27% (6 values); optical permittivity +9% (1 value).", "Laboratories differ by up to about half on these permittivities. Stiffnesses, piezoelectric constants, strained films and uncompensated vacancies weren't checked against measurements.", "Against denser k-meshes, in one or two doped cells, the semilocal permittivities, stiffnesses and e33 moved by 0.2% at most, and the shears' e by under 2%, but the one k-point splits tetragonal HfO2's two equal principal values by up to 6%.", "In 16 polar cells VASP, along our DFT code's patterns of shifts, differed on average by 2.9% in the ions' part of ε33, 3.7% in e33 and 0.6% in C33.", "In 3 doped hafnias, the standard deviation between two or three quasi-random arrangements was 0 to 2% in the monoclinic phase's mean static permittivity, 1 to 5% in the polar one's, 18 to 39% in the tetragonal one's and 7 to 43% in e33.", "In 5 doped zirconias, the standard deviation between two or three quasi-random arrangements was 0 to 1% in the monoclinic phase's mean static permittivity, 1 to 10% in the polar one's, 2 to 7% in the tetragonal one's and 3 to 32% in e33."], "doubts": ["Some of these results are doubtful; see the notes after them."], "phases": {"polar orthorhombic (Pca2₁)": {"mean_static_permittivity": {"r²SCAN+rVV10": 27.4, "PBEsol": 28.5, "LDA": 26.6}, "static_permittivity_normal_to_the_film": {"r²SCAN+rVV10": 30.3, "PBEsol": 30.7, "LDA": 29.3}, "static_permittivity_11_22_33": {"r²SCAN+rVV10": [21.0, 30.9, 30.3], "PBEsol": [22.3, 32.5, 30.7], "LDA": [21.3, 29.2, 29.3]}, "mean_optical_permittivity": {"r²SCAN+rVV10": 4.77, "PBEsol": 5.19, "LDA": 5.2}, "e33_C_per_m2": {"r²SCAN+rVV10": -1.81, "PBEsol": -1.77, "LDA": -1.81}, "e31_C_per_m2": {"r²SCAN+rVV10": -2.78, "PBEsol": -2.7, "LDA": -1.93}, "e32_C_per_m2": {"r²SCAN+rVV10": -1.77, "PBEsol": -1.76, "LDA": -1.6}, "e15_C_per_m2": {"r²SCAN+rVV10": -0.58, "PBEsol": -0.58, "LDA": -0.39}, "e24_C_per_m2": {"r²SCAN+rVV10": 0.74, "PBEsol": 0.79, "LDA": 0.89}, "d33f_pm_per_V": {"r²SCAN+rVV10": -5.04, "PBEsol": -5.12, "LDA": -5.05}, "C11_C22_C33_GPa": {"r²SCAN+rVV10": [211, 354, 361], "PBEsol": [214, 339, 346], "LDA": [273, 366, 364]}, "C23_C13_C12_GPa": {"r²SCAN+rVV10": [117, 69, 61], "PBEsol": [113, 72, 64], "LDA": [124, 95, 91]}, "C44_C55_C66_GPa": {"r²SCAN+rVV10": [73, 30, 77], "PBEsol": [67, 32, 75], "LDA": [69, 49, 87]}, "gap_eV": {"r²SCAN+rVV10": 3.92, "PBEsol": 3.5, "LDA": 3.49, "HSE06": 5.04}, "lattice_constants_A": {"r²SCAN+rVV10": [5.345, 5.119, 4.996], "PBEsol": [5.335, 5.115, 4.988], "LDA": [5.282, 5.077, 4.943]}, "no_value": {"r²SCAN": "It distorted past our own limits for counting it as that phase, or changed its variant. It ended 0.35 Å rms from the pure polar phase, with 9 atoms over 0.7 Å from its sites, and 43% of the way to the monoclinic phase."}, "what_explains_them_in_r²SCAN+rVV10": {"angles_deg": [90.2, 90.2, 90.0], "volume_per_cation_site_A3": 34.18, "density_g_per_cm3": 7.755, "by_element": {"Al": {"coordination": 4.8, "bond_A": 1.894, "bader_charge_e": 2.59, "mean_born_charge_e": 3.34, "shift_against_O_pm_per_MV_per_cm": 0.81, "shift_against_O_pm_per_percent_of_strain": -1.05}, "Hf": {"coordination": 6.4, "bond_A": 2.13, "bader_charge_e": 2.73, "mean_born_charge_e": 5.2, "shift_against_O_pm_per_MV_per_cm": 1.2, "shift_against_O_pm_per_percent_of_strain": -1.22}, "Zr": {"coordination": 6.3, "bond_A": 2.142, "bader_charge_e": 2.69, "mean_born_charge_e": 5.27, "shift_against_O_pm_per_MV_per_cm": 1.11, "shift_against_O_pm_per_percent_of_strain": -1.25}, "O": {"coordination": 3.2, "bond_A": 2.118, "bader_charge_e": -1.37, "mean_born_charge_e": -2.6}}, "mean_stress_in_the_plane_GPa": 7.4, "anions'_mean_polar_shift_A": 0.212, "vacancies'_and_guest_anions'_sites": [{"what": "anion vacancy", "bonded_sites": ["Al", "Zr", "Zr"], "nearest_dopant_A": 2.2}], "effective_polar_frequency_per_cm": 270, "ions'_part_of_the_permittivity_33": {"linear": 25.6, "between fields of ±1 MV/cm": 25.7}, "with_the_ions_clamped": {"e33_C_per_m2": 0.49, "C33_GPa": 423}, "ions'_part_of_e33_C_per_m2": {"linear": -2.3, "between strains of ±0.5%": -2.31}}}, "tetragonal (P4₂/nmc)": {"not_found": "It distorted past our own limits for counting it as that phase. It ended 0.44 Å rms from the pure tetragonal phase, with 9 atoms over 0.7 Å from its sites, and 30% of the way to the antipolar phase."}, "monoclinic (P2₁/c)": {"orientation": "It has its long axis (when stress-free) in the film's plane and its twofold axis in the film's plane.", "mean_static_permittivity": {"r²SCAN+rVV10": 18.1, "r²SCAN": 18.4, "PBEsol": 18.9, "LDA": 18.0}, "static_permittivity_normal_to_the_film": {"r²SCAN+rVV10": 20.4, "r²SCAN": 20.7, "PBEsol": 21.3, "LDA": 20.3}, "static_permittivity's_principal_values": {"r²SCAN+rVV10": [15.4, 18.3, 20.6], "r²SCAN": [15.7, 18.6, 21.0], "PBEsol": [16.1, 19.0, 21.5], "LDA": [15.3, 18.2, 20.4]}, "mean_optical_permittivity": {"r²SCAN+rVV10": 4.6, "r²SCAN": 4.57, "PBEsol": 4.99, "LDA": 5.0}, "gap_eV": {"r²SCAN+rVV10": 4.3, "r²SCAN": 4.34, "PBEsol": 3.75, "LDA": 3.7, "HSE06": 5.4}, "lattice_constants_A": {"r²SCAN+rVV10": [5.345, 5.119, 5.12], "r²SCAN": [5.366, 5.131, 5.132], "PBEsol": [5.335, 5.115, 5.117], "LDA": [5.282, 5.077, 5.075]}, "what_explains_them_in_r²SCAN+rVV10": {"angles_deg": [90.2, 99.4, 90.0], "volume_per_cation_site_A3": 34.55, "density_g_per_cm3": 7.672, "by_element": {"Al": {"coordination": 5.1, "bond_A": 1.918, "bader_charge_e": 2.59, "mean_born_charge_e": 3.33, "shift_against_O_pm_per_MV_per_cm": 0.49}, "Hf": {"coordination": 6.5, "bond_A": 2.121, "bader_charge_e": 2.72, "mean_born_charge_e": 5.11, "shift_against_O_pm_per_MV_per_cm": 0.62}, "Zr": {"coordination": 6.5, "bond_A": 2.128, "bader_charge_e": 2.68, "mean_born_charge_e": 5.2, "shift_against_O_pm_per_MV_per_cm": 0.63}, "O": {"coordination": 3.3, "bond_A": 2.111, "bader_charge_e": -1.37, "mean_born_charge_e": -2.56}}, "mean_stress_in_the_plane_GPa": 0.5, "vacancies'_and_guest_anions'_sites": [{"what": "anion vacancy", "bonded_sites": ["Al", "Hf", "Zr"], "nearest_dopant_A": 2.1}], "effective_polar_frequency_per_cm": 347, "ions'_part_of_the_permittivity_33": {"linear": 15.7, "between fields of ±1 MV/cm": 15.7}}}}, "changes": {"from": "Hf0.5Zr0.5O2 with Al on 6.25% of the cation sites and compensating vacancies on 1.56% of the O sites, as a (001) film at 0% biaxial strain", "the polar phase's static permittivity normal to the film": {"r²SCAN+rVV10": 0.2, "PBEsol": -0.7, "LDA": 0.7, "methods_agree_on_the_sign": "no"}, "the polar phase's e33, in C/m²": {"r²SCAN+rVV10": -0.44, "PBEsol": -0.39, "LDA": -0.52, "methods_agree_on_the_sign": "yes"}, "the polar phase's d33 with its plane clamped, in pm/V": {"r²SCAN+rVV10": -1.32, "PBEsol": -1.04, "LDA": -1.76, "methods_agree_on_the_sign": "yes"}}, "r²SCAN+rVV10_structure_of_the_polar_phase": {"cell_A": [[10.69, 0.0, 0.0], [0.0, 10.239, 0.0], [-0.03, -0.031, 9.993]], "fractional_positions": {"Al": "0.0014 0.0025 0.9932; 0.7800 0.5041 0.7305", "Hf": "0.9861 0.9934 0.5003; 0.0167 0.7677 0.2419; 0.9880 0.4970 0.4988; 0.0053 0.2490 0.7491; 0.7358 0.7554 0.5019; 0.7405 0.2658 0.5128; 0.5121 0.7481 0.7465; 0.5198 0.7520 0.2480; 0.4724 0.4894 0.0047; 0.4858 0.4933 0.5037; 0.5108 0.2533 0.7463; 0.2723 0.9933 0.2510; 0.2358 0.7554 0.0017; 0.2323 0.7590 0.5013; 0.2282 0.2526 0.0026", "Zr": "0.0112 0.7622 0.7575; 0.9757 0.4936 0.9944; 0.0172 0.2537 0.2509; 0.7648 0.9907 0.7558; 0.7610 0.9870 0.2560; 0.7309 0.7386 0.9799; 0.7676 0.4929 0.2563; 0.7246 0.2768 0.9866; 0.4928 0.9917 0.0013; 0.4871 0.9904 0.5042; 0.5227 0.2564 0.2573; 0.2634 0.9919 0.7569; 0.2574 0.4956 0.7490; 0.2628 0.4906 0.2560; 0.2375 0.2565 0.5041", "O": "0.8562 0.8529 0.8717; 0.8885 0.8625 0.6218; 0.8607 0.8545 0.3702; 0.9115 0.9168 0.1225; 0.9238 0.5981 0.8211; 0.8191 0.5936 0.5729; 0.9352 0.5965 0.3223; 0.8178 0.5948 0.0818; 0.8328 0.3846 0.8651; 0.8935 0.3662 0.6265; 0.8651 0.3603 0.3771; 0.8824 0.3439 0.1170; 0.9184 0.1045 0.8672; 0.8311 0.1066 0.5976; 0.9274 0.0967 0.3320; 0.6058 0.8790 0.8717; 0.6403 0.8924 0.6241; 0.6141 0.8908 0.3724; 0.6553 0.8777 0.1210; 0.6782 0.6368 0.8112; 0.5666 0.6618 0.5670; 0.6823 0.6553 0.3265; 0.5640 0.6520 0.0710; 0.5811 0.3683 0.8923; 0.6486 0.3978 0.6434; 0.6157 0.3899 0.3865; 0.6340 0.3953 0.1315; 0.6730 0.1479 0.8321; 0.5751 0.1592 0.5761; 0.6890 0.1558 0.3369; 0.6012 0.1379 0.0936; 0.3580 0.8575 0.8788; 0.3877 0.8570 0.6281; 0.3627 0.8578 0.3775; 0.4032 0.8627 0.1278; 0.4255 0.5926 0.8270; 0.3197 0.5945 0.5731; 0.4342 0.5900 0.3236; 0.3127 0.5918 0.0792; 0.3399 0.3649 0.8797; 0.3902 0.3618 0.6295; 0.3654 0.3589 0.3809; 0.3873 0.3513 0.1292; 0.4292 0.0951 0.8310; 0.3249 0.0951 0.5813; 0.4359 0.0933 0.3286; 0.3261 0.0944 0.0766; 0.1045 0.8998 0.8904; 0.1381 0.8915 0.6315; 0.1103 0.8926 0.3804; 0.1602 0.8746 0.1397; 0.1757 0.6589 0.8279; 0.0710 0.6569 0.5791; 0.1789 0.6575 0.3265; 0.0599 0.6615 0.0687; 0.0908 0.3812 0.8752; 0.1380 0.3881 0.6264; 0.1141 0.3904 0.3771; 0.1357 0.3878 0.1254; 0.1748 0.1551 0.8261; 0.0720 0.1516 0.5806; 0.1836 0.1547 0.3285; 0.0700 0.1411 0.0811"}}, "notes_on_the_results": {"doubts": ["The polar phase's softest strain has a modulus of 26 GPa in r²SCAN+rVV10, 28 GPa in PBEsol and 43 GPa in LDA, so the constants d that involve it are uncertain."]}, "run_times": ["one phase's search with PET-MAD, and its r²SCAN+rVV10 relaxations in our DFT code, 3 runs (95 atoms): 912 to 1,065 s each on 4 vCPUs (AMD EPYC).", "one phase's search with PET-MAD, and its r²SCAN+rVV10 relaxations in our DFT code, 3 runs (95 atoms): 923 to 1,369 s each on 8 vCPUs (AMD EPYC).", "one phase's r²SCAN+rVV10 relaxations in our DFT code as a clamped film, with starts and steps from PET-MAD, 3 runs (95 atoms): 172 to 329 s each on 8 vCPUs (AMD EPYC).", "r²SCAN+rVV10 relaxations and responses to fields and strains, for 2 phases, in our DFT code (95 atoms): 2,173 s on 16 vCPUs (AMD EPYC).", "the phases relaxed again in r²SCAN, in our DFT code, with steps from PET-MAD (95 atoms): 320 s on 8 vCPUs (AMD EPYC).", "r²SCAN relaxations and responses to fields and strains, for 1 phase, in our DFT code (95 atoms): 575 s on 16 vCPUs (AMD EPYC).", "the phases relaxed again in PBEsol, in our DFT code, with steps from PET-MAD (95 atoms): 82 s on 8 vCPUs (AMD EPYC).", "PBEsol relaxations and responses to fields and strains, for 2 phases, in our DFT code (95 atoms): 1,013 s on 16 vCPUs (AMD EPYC).", "the phases relaxed again in LDA, in our DFT code, with steps from PET-MAD (95 atoms): 113 s on 8 vCPUs (AMD EPYC).", "LDA relaxations and responses to fields and strains, for 2 phases, in our DFT code (95 atoms): 911 s on 16 vCPUs (AMD EPYC).", "HSE06 single points in our DFT code, with a search for lower electronic states (95 atoms): 21 s on one H200."]}